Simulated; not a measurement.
{"formula": "La3CrWO6S3", "space_group": "P6_3/m", "property": "magnetocrystalline anisotropy and orbital moments", "method": {"name": "r²SCAN with spin–orbit coupling, in the projected form, by second variation, without the spins' canting", "program": "dft", "known_error": "On insulators with first-row d³ or high-spin d⁵ ions in our tests, it missed the measured anisotropy by up to 0.35 meV per magnetic atom. On eight of those in the DFT code, second variation missed by up to 0.13 meV, which was half of that crystal's measured value, and gave the wrong sign for one with a tiny anisotropy. r²SCAN has no unique form for spins that can tilt. On 60 random magnets with small cells, in the DFT code but with older PAW data and coarser k-meshes, the spin–orbit part in its multicollinear form, which we trust less, differed from the projected form's by a median of 21%, and had the other sign for 6."}, "notes": ["These values belong to the calculated collinear order, which may well not be the real one, and another order would have others.", "The anisotropy is for 0 K, and includes the dipolar energy. We haven't tested the orbital moments against measurements.", "The remaining notes are on the crystal's structure and ground state.", "r²SCAN can choose the wrong magnetic order, or give one to a crystal that really has none."], "caution": "Some of these results are doubtful; see the notes after them.", "structure": {"cell": {"a": 9.455, "c": 5.553}, "sites": [["La", "6h", 0.4081, 0.0889, 0.25], ["Cr", "2b", 0, 0, 0], ["W", "2c", "1/3", "2/3", 0.25], ["O", "12i", 0.1631, 0.5284, 0.0265], ["S", "6h", 0.0442, 0.8199, 0.25]], "relaxed_in": "r²SCAN", "starting_structure": "a calculated one from the Materials Project"}, "values": {"anisotropy_constant_MJ_per_m3": -0.037, "anisotropy_energy_meV_per_magnetic_atom": -0.049, "easy_plane_at_right_angles_to": "c", "direction_is_clear_of_the_known_error": false, "orbital_moments_μB": {"spins along c": {"Cr": -0.014}, "spins along a": {"Cr": -0.013}}}, "ground_state": {"method": "r²SCAN", "program": "dft", "energy_above_hull_meV_per_atom": 0, "magnetic_order": "antiferromagnetic"}, "notes_on_the_results": {"notes": ["In the calculated order, spins are opposed in all of the Cr–Cr pairs at 2.78 Å. The real crystal's pattern can be another.", "Spin–orbit coupling is added to the collinear state by second variation. In r²SCAN the spin moments within atomic spheres are Cr ±2.53 μB. Without spin–orbit coupling, and on a rough k-mesh, the gap is about 2.0 eV.", "The spins come out lying in the plane at right angles to c. Along c they cost 0.049 meV per magnetic atom more, so K = −0.0366 MJ/m³, to within about 0.0001 from the k-points and their smearing. K is less than semilocal functionals usually miss by in an insulator, so which direction is easier isn't settled.", "In meV per magnetic atom, the energy along a less that along c is made of +0.000 from spin–orbit coupling in second variation and −0.050 from the dipolar fields between the atoms (without a sample's shape). Half the change in each element's spin–orbit energy is La −0.009, Cr +0.013, W −0.001, O +0.000, S −0.002. That splits what two elements cause together equally between them, and would add up to the first part if second order were exact.", "Orbital moments are means over a site's atoms, projected on orthogonalised (Löwdin) atomic orbitals, in second variation, and positive where parallel to the atom's spin.", "The elements' parts nearly cancel, so second variation may be far off a self-consistent result.", "The dipolar part is summed over the spin density of the run without spin–orbit coupling. It leaves out each atom's field on itself, taking an atom to be all the points that lie nearest to it. With touching spheres as the atoms, it would be −0.051 meV per magnetic atom, in place of −0.050.", "In its projected form, r²SCAN sees the spin density only along the direction that is being tested, so a tilt of the spins away from that direction has no exchange field. Symmetry lets the spins cant when they lie along some of these directions. The projected form leaves out the energy of that canting, which can exceed the whole anisotropy, and reverse its sign. Second variation in the multicollinear form, which includes canting but can also give an ion a false anisotropy, above all one of spin ½, would make the whole energy along a less that along c −0.055 meV per magnetic atom, in place of −0.049.", "The finest k-mesh has 288 points, with a smearing of 0.05 eV. The directions are compared by their free energies at that smearing. The PAW data and the cutoff, of 594 eV, are the defaults of the DFT code.", "The remaining notes are on the crystal's structure and ground state.", "Without a U, the gap in r²SCAN of a compound with moments on an open d shell can be several times too narrow."]}, "run_times": {"this_property": ["r²SCAN single point (28 atoms, 36 k-points, spin-polarised): 52 s on 8 vCPUs (Intel Xeon).", "NumPy and SciPy, dipolar sum over the spin density: 35 s on 8 vCPUs (Intel Xeon).", "r²SCAN single point with force-theorem magnetic anisotropy, continued from the converged state, 2 runs (28 atoms, 36 k-points, 288-point k-mesh for the non-self-consistent bands, spin-polarised): 6.1 to 7.6 min each on 8 vCPUs (Intel Xeon).", "Together these used 2.0 vCPU-hours."]}}